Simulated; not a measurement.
{"formula": "BaSr", "space_group": "P-6m2", "property": "optical response and colour of a metal", "method": {"name": "r²SCAN", "program": "dft", "known_error": "In our tests on 21 metals, its reflectance near 633 nm missed the measured one by 4 percentage points in the median, but by 19 to 28 in copper, TiN and AuAl₂, and in an earlier test by 38 in VN."}, "notes": ["The spectrum is that of independent particles, without local fields or spin–orbit coupling. The free electrons' damping isn't calculated, but taken as 0.1 eV. The transitions between bands are smeared by 0.1 eV, and their lifetimes, which would smooth peaks and dips, are left out.", "A reflectance is a flat surface's at normal incidence, and the colour is that of its mirror reflection in daylight. They and ε are means over polarisations. The film is free-standing and has that mean ε, and the sunlight is AM1.5G. The sphere is far smaller than the wavelength, and a value for a range is a mean over photon energy.", "These are the figures of the magnetic order that is given, and can change much with that order. The plasma energy and colour can be far off if the moments are false.", "The lowest plasmon is taken as the first energy at which ε₁ rises through zero with an ε₂ under 2, or under 5 if that zero is sharp. The strongest peak of energy loss can lie far higher."], "caution": "The crystal's structure or ground state is in some doubt; see the notes after the results.", "values": {"unscreened_plasma_energy_of_free_electrons_eV": 1.52, "least_unscreened_plasma_energy_over_polarisations_eV": 1.33, "polarisation_of_plasmon_and_onset": "along c", "lowest_plasmon_eV": 4.41, "interband_onset_eV": null, "width_of_clear_window_above_plasmon_eV": 0.19, "reflectance_percent": {"450 nm": 65, "550 nm": 54, "633 nm": 49, "650 nm": 49}, "permittivity_at_633_nm": {"ε1": -1.7, "ε2": 13}, "interband_ε2": {"0.5 eV": 28, "0.75 eV": 24, "1 eV": 22, "1.25 eV": 15, "1.5 eV": 13, "2 eV": 13, "3 eV": 2.5, "5 eV": 1.5}, "plasmonic_quality_−ε1/ε2_at_633_nm": 0.13, "colour_CIELAB": {"L*": 79, "a*": -2, "b*": -8, "C*": 8}, "sunlight_absorbed_by_an_opaque_piece_percent": 47, "daylight_through_a_10_nm_film_percent": 38, "width_of_hyperbolic_range_eV": 0.0, "absorption_of_a_small_sphere_in_water_um2_per_um3": {"400 to 700 nm": 49, "700 to 1350 nm": 9.6}, "mean_interband_ε2_from_800_to_2500_nm": 20}, "structure": {"cell": {"a": 4.445, "c": 7.204}, "sites": [["Ba", "1a", 0, 0, 0], ["Sr", "1d", "1/3", "2/3", 0.5]], "relaxed_in": "r²SCAN", "starting_structure": "a calculated one from the Open Quantum Materials Database"}, "ground_state": {"method": "r²SCAN", "program": "dft", "energy_above_hull_meV_per_atom": 0, "magnetic_order": "ferromagnetic", "kind_of_order_is_decided_in_this_method": false}, "notes_on_the_results": {"notes": ["The free electrons' plasma energy is 1.52 eV (1.3 across c and 1.8 along c). The plasmon is given for light polarised along c, where the crystal conducts best. That polarisation's ε₁ first rises through zero at 0.24 eV, but with an ε₂ of 77 that is too damped to count as a plasmon. The lowest zero that is sharp, or has little loss, is the plasmon at 4.41 eV. By axis, the lowest plasmons are: 4.99 eV (a zero at 0.21 eV is too damped) across c and 4.41 eV (a zero at 0.24 eV is too damped) along c.", "Up to 8 eV, the mean ε₂ of the transitions between bands has a local peak of 2.2 at 5.6 eV. For light polarised along c, the ε₂ of the transitions between bands is already over 1 at 0.3 eV, the lowest energy that is looked at, so no onset is given. But it falls under 1 higher up. Counting only energies below 5 eV, it stays there longest from 3.71 eV, and that stretch ends at 4.60 eV. It stays under 1 from the plasmon up to 4.60 eV, which is a clear window of 0.19 eV.", "Between 0.5 and 5 eV, a small sphere of it in water absorbs with its most prominent peak at 3.20 eV, where its cross-section for each volume is 131 μm² per μm³ and ε is −3.3 + 2.2i for the polarisation that absorbs most. The sphere's plasmon needs ε₁ near −3.5 and a small ε₂.", "From 0.38 eV to 1.07 eV, ε₁ is negative for one polarisation and positive for another, and that is the widest of several such stretches. But to count as hyperbolic it has to be larger in size than ε₂ in both, and no such range is 0.05 eV wide. Within that stretch it comes nearest at 0.80 eV, where ε is 15 + 27i across c and −9.2 + 22i along c.", "The remaining notes are on the crystal's structure and ground state.", "DFT often gives a metal weak moments that the real one lacks, so this one's may not be real."]}, "run_times": {"this_property": ["r²SCAN single point with independent-particle optics (2 atoms, 2,250 k-points, 53 bands, k·p interpolation between the k-points, spin-polarised): 2.1 min on 4 vCPUs (AMD EPYC)."]}}